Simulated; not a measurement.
{"formula": "BiSe2", "space_group": "C2/m", "property": "spin–orbit splittings at the band edges", "method": {"name": "r²SCAN with spin–orbit coupling", "program": "dft", "known_error": "In our tests on 11 semiconductors with no atom heavier than tellurium, r²SCAN's split-off energies were typically 5% under the measured ones (in Carrier and Wei, arXiv:cond-mat/0403409), while its gaps are usually too narrow, and its spin splittings have had only one test against measurement (Sakano et al., arXiv:1205.3005)."}, "notes": ["The bands, and so the gap, were made self-consistent with spin–orbit coupling, with no atom moved.", "The crystal has an inversion, which with time reversal keeps every level twofold, so no band's spins are split.", "Coordinates of k are in the reciprocal axes of the conventional cell.", "The remaining notes are on the crystal's structure and ground state.", "The ground state's two gaps alone don't show whether spin–orbit coupling has inverted the bands.", "Without spin–orbit coupling, the gap in r²SCAN+rVV10 of a compound of Pb, Bi or Po can be far wider than the real one, as it is in PbTe and Bi₂Te₃.", "With spin–orbit coupling a gap in r²SCAN+rVV10 is usually too narrow, unless the bands are inverted, so it needn't be nearer the real one than the gap without."], "caution": "Some of these results are doubtful; see the notes after them.", "values": {"r²SCAN_gap_without_the_coupling_eV": 0.8, "r²SCAN_gap_with_the_coupling_eV": 0.29, "valence_top_at": "zone-boundary point k = (1, 0, −0.5)", "conduction_bottom_at": "zone-boundary point k = (1, 0, −0.5)", "valence_spin_splitting_meV": 0, "valence_spin_splitting_coefficient_α_eV_Å": 0, "conduction_spin_splitting_meV": 0, "conduction_spin_splitting_coefficient_α_eV_Å": 0}, "structure": {"cell": {"a": 11.213, "b": 4.103, "c": 8.035, "beta": 107.4}, "sites": [["Bi", "4i", 0.1013, 0, 0.3275], ["Se", "4i", 0.351, 0, 0.3911], ["Se", "4i", 0.3903, 0, 0.9299]], "relaxed_in": "r²SCAN+rVV10", "starting_structure": "a calculated one from the Alexandria database"}, "ground_state": {"method": "r²SCAN+rVV10", "program": "dft", "energy_above_hull_meV_per_atom": 37, "magnetic_order": "none"}, "notes_on_the_results": {"notes": ["In so narrow a gap the coupling may have inverted the bands, which this calculation doesn't check.", "Without the coupling, neither edge is a threefold level that lies clear of the other bands, so no split-off energy is given.", "The remaining notes are on the crystal's structure and ground state.", "The crystal's relaxation moved far from the starting structure.", "The crystal's relaxation began in space group P-1 with 6 atoms in the primitive cell, and ended within 0.03 Å of the higher symmetry of space group C2/m.", "Another structure of this formula, one from the Materials Project in space group C2/m too but with its atoms arranged differently, lies 22 meV per atom below the crystal."]}, "run_times": {"this_property": ["r²SCAN single point, 2 runs (6 atoms): 9 s (64 k-points) and 16 s (216 k-points) on 4 vCPUs (AMD EPYC).", "r²SCAN single point with band energies (6 atoms, 160 k-points, bands at 371 k-points): 13 s on 16 vCPUs (AMD EPYC).", "r²SCAN single point with band energies, 4 runs (6 atoms, 160 k-points): from 15 s (bands at 45 k-points) to 19 s (bands at 15 k-points) on 4 vCPUs (AMD EPYC), summing to 71 s.", "r²SCAN+SOC single point with band energies (6 atoms, 100 k-points, with a search for the band edges over many further k-points): 13 s on 16 vCPUs (AMD EPYC).", "Together these used 13 vCPU-minutes."]}}